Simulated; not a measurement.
{"fragment": "SiHCl2", "formula": "SiHCl2", "covered_by": "Br*, 12 in the cell, or 8.8 a nm²", "face": "C54-TiSi₂(111)", "about": "Part of a network of reactions for the thermal atomic layer deposition of TiSi2 on itself. The slab was cut from the crystal at rev-vdW-DF2's lattice (a = 4.805, b = 8.267, c = 8.541 Å), and is 6.9 Å thick, with its lowest 42% of atoms held and Si outermost. In rev-vdW-DF2 it had the lowest surface energy of 26 endings of 9 low-index faces that aren't polar, each in its smallest cell, at chemical potentials midway between those of the film's equilibria with its two neighbouring solids. In rev-vdW-DF2's tests of this slab with Cl, CO and an adatom, a finer k-mesh than the energies' moved an energy of adsorption by up to 0.01 eV (1.1%), a wider cell (where the site was the same) by 0.006 eV (0.5%), and more held layers by 0.04 eV (3.5%), where the percentages are of those energies' mean size. The film is taken to be this form of the crystal, though it may grow in another, or be amorphous.", "method": "Plane-wave PAW DFT in our DFT code. rev-vdW-DF2 made the structures and vibrations, from starts that learned potentials proposed, and r²SCAN+rVV10, optB88-vdW and RPBE are single points on those structures. optB88-vdW is close kin to rev-vdW-DF2, so their agreement shows little. RPBE has no dispersion, so it binds large fragments too weakly, to the slab and to each other. A star marks what is adsorbed. Energies are electronic, with no zero-point energy unless they say so. PET-MAD ran with D3 dispersion. The slab is Ti24Si48, with its lowest 30 atoms held, in a cell of 1.36 nm² by 25 Å, with a dipole correction. Its k-mesh is 2×2 shifted for structures and 3×3 for energies, which are extrapolated from a Gaussian smearing of 0.2 eV. Each energy had a search for lower electronic states. rev-vdW-DF2's also tested for a magnet, and the other methods have spin only where it found one. In a bond or a structure the slab's atoms are marked (s) and the layer's (l), and z is from the slab's highest atom under the layer alone. Atoms count as bonded within 1.22 times the sum of their covalent radii plus 0.1 Å, and hollows of different stacking aren't told apart. Wavenumbers are with the slab held still, so by the reduced mass the stretch of a bond to one of its atoms is too low, by up to about half where that atom is much the lighter. The layer is held still too, so the stretch of a heavy atom's bond to one of its light atoms can be several times too low. The layer's copies are spectators, and whatever the equation names is added to them. Every structure has that same count, which stay whole on the slab but are arranged anew, and its energy is taken against the layer alone, as its own search arranged it, which needn't be the lowest way. What is added can squeeze the spectators into the rest of a small cell, which can cost more than on a wide face at this coverage. Only a metal atom that is added, bare or in a complex, may bond to spectators, and not if one of its ligands is their like. Any other bond to one counts as another species, and so as another step. Whether such a layer would form, or last at a process's temperature, isn't tested here.", "the_layer_alone_in_rev-vdW-DF2": {"copies_by_their_bonds": {"Br to 1 Si and 1 Ti": 5, "Br to 1 Si": 4, "Br to 1 Si and 2 Ti": 2, "Br to 2 Si and 1 Ti": 1}, "it_rebuilds_the_face": "It moves atoms of the slab by up to about 1.8 Å."}, "known_errors": ["Against 9 binding energies of H, O and small molecules on Ru, Rh and Ir, derived from measurements, the mean absolute error was 0.33 eV (29% of the mean size) in rev-vdW-DF2, 0.49 (43%) in r²SCAN+rVV10, 0.33 (29%) in optB88-vdW and 0.29 (25%) in RPBE. In rev-vdW-DF2, all of them were too strong. RPBE's error is mostly that of NH₃ and two alkanes, which it binds too weakly or not at all. In rev-vdW-DF2, 7 differences between them of over 0.2 eV (0.61 on average) were 25% off, and 100% had the right sign. So rev-vdW-DF2 missed our pass mark (0.2 eV and 25%, with differences under 50% off and 85% right in sign). Trends between faces are barely tested. No measured case had a halogen, a precursor or a large ligand, or was on Mo or a compound.", "That check is of clean faces. Among spectators only two values were checked, water's binding among O on Ru and CO's barrier to burning among O on Rh (with 0.44 of a layer, against the measured 0.5), and the mean absolute error was 0.18 eV (20% of the mean size) in rev-vdW-DF2, 0.33 (37%) in r²SCAN+rVV10, 0.18 (21%) in optB88-vdW and 0.27 (30%) in RPBE. These are too few for a pass.", "A lower arrangement may exist. A fragment that is no step's reactant has seldom had such a start.", "Of 161 random states and tops on covered faces, a search twice as long from another seed found one lower by over 0.1 eV for 29 (18%), by 1.12 eV at most, and only a higher one for 25. It found one for 1 of the 2 that had none.", "In 14 random cases with no spin in the narrower cells, VASP's r²SCAN+rVV10 gave the saddles' heights over their two ends within 0.008 eV of this program's on average (1.0% of their mean size), and 0.04 eV at worst."], "search": "The learned potential PET-MAD relaxed 68 starts, and then 32 changes to the lowest. Some were set aside, as a spectator rose out of contact with the slab (22 starts); one of the slab's atoms left its site (10 starts); it bonded to a spectator (5 starts); it broke up (3 starts); two spectators came within bonding distance (1 start). Another learned potential relaxed the lowest again. DFT relaxed 5 of the proposed structures.", "reaction": "2 HCl(g) + SiH4(g) → SiHCl2* + 2.5 H2(g)", "its_energy_eV": {"covered": {"rev-vdW-DF2": -1.16, "r²SCAN+rVV10": -1.07, "optB88-vdW": -1.38, "RPBE": -0.04, "range": "1.34 eV, 147% of their mean size (0.31 eV without RPBE)", "signs": "agree"}, "clean": {"rev-vdW-DF2": -2.3, "r²SCAN+rVV10": -2.29, "optB88-vdW": -2.34, "RPBE": -1.38}}, "rise_from_the_clean_face_eV": {"rev-vdW-DF2": 1.14, "r²SCAN+rVV10": 1.22, "optB88-vdW": 0.96, "RPBE": 1.34, "range": "0.38 eV, 33% of their mean size (0.26 eV without RPBE)", "signs": "agree"}, "in_rev-vdW-DF2": {"bonded": "Si to 1 Si", "bonded_on_the_clean_face": "Si to 1 Ti", "bonds_to_the_slab_Å": {"Si2–Si(s)": [2.38]}, "own_bonds_Å": {"Cl1–Si2": 2.05, "Si2–H3": 1.48, "Si2–Cl4": 2.06}, "bader_charge_e": 0.12, "bader_charges_e": {"Cl1": -0.73, "Si2": 2.17, "H3": -0.61, "Cl4": -0.72}, "work_function_eV": {"the_layer_alone": 5.2, "with_it": 5.19}, "wavenumbers_cm-1": "32 57 63 106 107 195 302 497 553 711 752 2184", "to_the_nearest_spectators_Å": ["Si2–Br(l) 3.36", "Si2–Br(l) 3.44", "Cl4–Br(l) 3.54"], "structure_Å": "Cl1 0.00 0.00 3.69; Si2 1.08 -1.64 3.10; H3 0.62 -2.84 3.83; Cl4 3.07 -1.34 3.58; Si(s) 0.93 -1.95 0.74; Br(l) -1.76 -3.00 1.95; Br(l) 1.25 -4.38 1.04; Br(l) 3.37 -1.98 0.11"}, "doubts": ["Some of these results are doubtful; see the notes after them."], "notes_on_the_results": {"doubts": ["SiHCl2*, with the layer, moves an atom of the slab by about 1.88 Å, so it doesn't simply lie on the face as that was cut.", "In rev-vdW-DF2 1 of 5 starts of SiHCl2* didn't stay as they were. The lowest of those moved an atom of the surface by 2.5 Å, 0.56 eV below the given state, which may be short-lived.", "The layer itself may not last. In rev-vdW-DF2 a structure of it in which one of the slab's atoms left its site lay 0.65 eV lower, and was set aside."]}, "run_times": ["a search for a fragment's layers with the learned potential PET-MAD (96 atoms): 2,700 s on 16 vCPUs (AMD EPYC).", "anneals by molecular dynamics, and relaxations with a learned potential, and not DFT (84 atoms): 110 s on one shared H100.", "relaxations with a learned potential, and not DFT, 2 runs (84 to 88 atoms): 2 to 3 s each on one shared H100.", "rev-vdW-DF2 relaxation of a slab in our DFT code, 10 runs (84 to 88 atoms): 73 to 671 s each on 16 vCPUs (AMD EPYC, Intel Xeon).", "rev-vdW-DF2 single point on a slab in our DFT code, with a search for lower electronic states, 4 runs (84 to 88 atoms): 20 to 773 s each on 16 vCPUs (AMD EPYC, Intel Xeon).", "a search for a fragment's poses with the learned potential PET-MAD (76 atoms): 441 s on 16 vCPUs (AMD EPYC).", "a search for a fragment's poses among spectators with the learned potential PET-MAD (88 atoms): 448 s on 16 vCPUs (AMD EPYC).", "r²SCAN+rVV10 single point on a slab in our DFT code, with a search for lower electronic states, 2 runs (84 to 88 atoms): 136 to 221 s each on 16 vCPUs (AMD EPYC, Intel Xeon).", "optB88-vdW single point on a slab in our DFT code, with a search for lower electronic states, 2 runs (84 to 88 atoms): 46 to 135 s each on 16 vCPUs (AMD EPYC, Intel Xeon).", "RPBE single point on a slab in our DFT code, with a search for lower electronic states, 2 runs (84 to 88 atoms): 41 to 60 s each on 16 vCPUs (AMD EPYC).", "rev-vdW-DF2 force constants of an adsorbate by finite differences in our DFT code (88 atoms): 386 s on 16 vCPUs (Intel Xeon)."]}